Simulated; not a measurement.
{"formula": "C4H5N3O4S", "space_group": "P2_1/c", "property": "Bader charges", "method": {"name": "r²SCAN+rVV10, with Bader's analysis of the density", "program": "our DFT code", "known_error": "In our tests on over 100 crystals, our DFT code's and VASP's mean charges of an element differed by 0.01 e in the median, and by about 0.3 e at most, in perchlorates, where our DFT code's match a calculation with all the electrons."}, "notes": ["Sites are numbered by element in the order of the structure's list, and are given only where an element's atoms differ by 0.05 e or more.", "A Bader charge is not an oxidation state: in a salt it's usually smaller, and in an alloy it also counts how the atoms share the space.", "Our own script averages the atoms' charges, and gives any maximum of the density on a bond between two like atoms of a non-metal or metalloid to those atoms.", "The remaining notes are on the crystal's structure and ground state.", "In a crystal of molecules, the gap in r²SCAN+rVV10 was typically 35 to 45% narrower than by G₀W₀ in our tests."], "structure": {"cell": {"a": 3.585, "b": 10.062, "c": 18.687, "beta": 96.36}, "sites": [["C", "4e", 0.0653, 0.1771, 0.3965], ["C", "4e", 0.2407, 0.0401, 0.3832], ["C", "4e", 0.2849, 0.0134, 0.0818], ["C", "4e", 0.3474, 0.1931, 0.1674], ["H", "4e", 0.0871, 0.6075, 0.0154], ["H", "4e", 0.2411, 0.5797, 0.5534], ["H", "4e", 0.2884, 0.2429, 0.7692], ["H", "4e", 0.4363, 0.691, 0.9127], ["H", "4e", 0.4446, 0.1238, 0.708], ["O", "4e", 0.0834, 0.2303, 0.8554], ["O", "4e", 0.1053, 0.689, 0.0449], ["O", "4e", 0.2043, 0.5479, 0.93], ["O", "4e", 0.4048, 0.0308, 0.3283], ["N", "4e", 0.3607, 0.2186, 0.7193], ["N", "4e", 0.416, 0.1174, 0.0534], ["N", "4e", 0.4479, 0.2189, 0.1017], ["S", "4e", 0.196, 0.0301, 0.1709]], "relaxed_in": "r²SCAN+rVV10", "starting_structure": "a measured one from the Crystallography Open Database"}, "values": {"mean_charges_e": {"C": 1.26, "H": 0.5, "O": -1.24, "N": -0.99, "S": 0.41}, "charges_of_unlike_sites_e": {"C1": 1.69, "C2": 1.8, "C3": 0.51, "C4": 1.05, "H1": 0.66, "H2": 0.21, "H3": 0.54, "H4": 0.55, "H5": 0.53, "O1": -1.23, "O2": -1.21, "O3": -1.27, "O4": -1.26, "N1": -1.34, "N2": -0.74, "N3": -0.89}, "mean_basin_volumes_Å3": {"C": 6.2, "H": 2.6, "O": 16.2, "N": 14.3, "S": 21.8}}, "ground_state": {"method": "r²SCAN+rVV10", "program": "our DFT code", "energy_above_hull_meV_per_atom": 189, "magnetic_order": "none"}, "run_times": {"this_property": ["Our DFT code, r²SCAN+rVV10 single point with Bader charges (68 atoms, 56 k-points): 55 s on 16 vCPUs (Intel Xeon)."]}}